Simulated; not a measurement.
{"molecule": "H2Se", "what": "How hydrogen selenide ionises, takes up an electron and breaks into ions, in the gas", "formula": "H2Se", "about": "Each species is calculated as one molecule in vacuum, in its lowest form found. Molecules are chosen to fill series, and some have never been made.", "series": ["The ions of MH2, in the gas", "The ions of SeHX, in the gas", "The ions of SeX2, in the gas", "The ions of SeH₂₋ₙMeₙ, in the gas", "The ions of SeH₂₋ₙEtₙ, in the gas", "The ions of SeH₂₋ₙ(iPr)ₙ, in the gas", "The ions of SeH₂₋ₙ(tBu)ₙ, in the gas", "The ions of SeH₂₋ₙ(CF3)ₙ, in the gas", "The ions of SeH₂₋ₙ(vinyl)ₙ, in the gas", "The ions of SeH₂₋ₙPhₙ, in the gas", "The ions of SeH₂₋ₙ(SiH3)ₙ, in the gas", "The ions of SeH₂₋ₙ(SiMe3)ₙ, in the gas", "The ions of SeH₂₋ₙFₙ, in the gas", "The ions of SeH₂₋ₙClₙ, in the gas", "The ions of SeH₂₋ₙBrₙ, in the gas", "The ions of SeH₂₋ₙIₙ, in the gas", "The ions of SeH₂₋ₙ(NCO)ₙ, in the gas", "The ions of SeH₂₋ₙ(NH2)ₙ, in the gas", "The ions of SeH₂₋ₙ(NHMe)ₙ, in the gas", "The ions of SeH₂₋ₙ(NMe2)ₙ, in the gas", "The ions of SeH₂₋ₙ(NEtMe)ₙ, in the gas", "The ions of SeH₂₋ₙ(OMe)ₙ, in the gas", "The ions of SeH₂₋ₙ(OEt)ₙ, in the gas", "The ions of SeH₂₋ₙ(OiPr)ₙ, in the gas", "The ions of SeH₂₋ₙ(SH)ₙ, in the gas", "The ions of SeH₂₋ₙ(SMe)ₙ, in the gas", "Ions by the loss of H from MH2, in the gas", "Ions by the loss of H from SeHX, in the gas", "Ions by the loss of X from SeHX, in the gas", "Ions by the loss of X from SeX2, in the gas"], "method": {"program": "PySCF 2.15.1, with density fitting. Our own code converges most of its orbitals, by direct minimisation, moves the atoms, and does some of its sums in a faster order.", "structures": "Relaxed in ωB97X-D3(BJ) and def2-TZVP (def2-SVP on C and H past 12 atoms), with core potentials beyond Kr, and with diffuse s and p functions for an anion. Differences of its forces gave the harmonic vibrations. Hirshfeld's charges and spins rest on spherical, spin-restricted Hartree–Fock atoms in their ground configurations, with fractional fillings.", "search": "A neutral's shapes, conformers and spins were searched with the learned potential OrbMol-v2, and then with DFT. Each ion was relaxed in its likely spins, first in def2-SVP, from the neutral's structure, from forms that the potential proposed and, with up to 8 atoms, from stretched and bent ones. It's the lowest form that any start reached, even if its bonds changed. Other isomers weren't searched for, and may lie lower.", "energies": "Differences of single points on those structures, with all electrons and scalar relativity (X2C), in x2c-TZVPPall with diffuse s, p and d functions (on H, x2c-TZVPall with a diffuse s). Each electronic state is the lowest found in ωB97X-D3(BJ), and the other methods start from it. Open shells are unrestricted, and so is a singlet where that was found to lower it. The main method is ωB97M-V, whose VV10 term is added after convergence, and B2GP-PLYP is a double hybrid. Each species has the spin that is lowest in ωB97M-V, unless all three other functionals put another lower. PBE0, and r²SCAN more so, tend to spread a hole or an extra electron too widely, which makes such ions too stable. An anion counts only if it holds its electron, in ωB97M-V and at its own structure, since the energy of one that doesn't depends on the basis.", "CCSD(T)": "On BHandHLYP's determinant of the same state, in x2c-QZVPPall with diffuse s to f functions (on H, x2c-TZVPPall with diffuse s and p). The empty orbitals are cut to the natural ones with fillings over about 10⁻⁴, and MP2 adds the rest. The valence is correlated, with the outer core of groups 1 to 12 and the filled d shell of groups 13 and 14. It isn't extrapolated to a complete basis.", "shared_terms": "Every method's value includes the same spin–orbit shift, from two-component X2C with Boettger's screening, in a split-valence basis, with 30% exact and 70% non-collinear Slater exchange, whose spin part is scaled where a transition metal's spin would otherwise change. In tests that scaling itself lowered a state by up to 0.14 eV (2% of an ionisation energy), and which states had it isn't recorded. The shift can also miss much of a degenerate level's lowering, which matters most in small radicals of heavy metals. Adiabatic values and thresholds are for 0 K, with the same unscaled zero-point energies. Vertical ones have none. An affinity is positive where the anion lies below the neutral.", "neutrals_whose_search_was_refined_in_PBE0-D3(BJ)_in_dft": ["H2Se", "SeH"]}, "checks_against_measurements": ["On 58 measured vertical ionisation energies of main-group molecules (all closed-shell, and mostly halides, hydrides and organics), ωB97M-V is off by a mean of 0.14 eV (1.3%), which passes the limit of 3% that was set beforehand, as do its trends. Its mean signed error is -0.7%, and its largest is 0.64 eV. Its differences between related molecules are 8% off, and 123 of the 123 that are clearly not zero have the right sign. The other methods' mean errors are PBE0-D3(BJ) 2.6% on 58, r²SCAN-D4 3.9% on 58, B2GP-PLYP-D3(BJ) 1.5% on 58, CCSD(T) 0.8% on 57.", "On 34 measured adiabatic ionisation energies of main-group molecules (mostly small hydrides, halides and alkyls, and none of Ga, In, Sn or Zn), ωB97M-V is off by a mean of 0.16 eV (1.6%), which passes the limit of 3% that was set beforehand, as do its trends. It had no case like this one, so this counts as unchecked.", "On 16 measured thresholds of dissociative ionisation (of halomethanes, three hydrides and three carbonyls), ωB97M-V is off by a mean of 0.25 eV (2.1%), which passes the limit of 3% that was set beforehand, as do its trends. It had no case like this one, so this counts as unchecked.", "Vertical affinities and the other thresholds have no check of their own."], "check_of_the_search": "120 of these molecules, of up to 25 atoms, were drawn at random and calculated again from other starts, with twice the search. Of 63 main-group ones, 59 kept their ionisation energies and adiabatic affinity within 0.05 eV (about 0.5% of an ionisation energy), and in 1 a value changed by over 0.2 eV or only one search found the ion. Of 57 with a transition metal, 54 kept their ionisation energies and adiabatic affinity within 0.05 eV (about 0.5% of an ionisation energy), and in none a value changed by over 0.2 eV or only one search found the ion.", "check_in_a_second_code": "Psi4 1.11 repeated ωB97M-V's single points for 56 small molecules drawn at random, from its own first guess and with no search for the electronic state. Of 99 adiabatic ionisation energies and affinities, 88 agree within 0.02 eV (about 0.2% of an ionisation energy, or 1% of an affinity), and 9 differ by over 0.1 eV. In 8 of those Psi4's total energies are the higher, as they would be if it stopped in a higher state. The median difference is 0.3 meV. ", "ionisation": {"vertical_ionisation_energy": {"eV": {"ωB97M-V": 9.75, "PBE0-D3(BJ)": 9.75, "r²SCAN-D4": 9.76, "B2GP-PLYP-D3(BJ)": 9.72, "CCSD(T)": 9.8}, "agreement": "They agree on its sign, and span 0.08 eV (1% of ωB97M-V's).", "of_which_eV": {"spin–orbit": 0.0}}, "adiabatic_ionisation_energy": {"eV": {"ωB97M-V": 9.74, "PBE0-D3(BJ)": 9.73, "r²SCAN-D4": 9.74, "B2GP-PLYP-D3(BJ)": 9.71, "CCSD(T)": 9.78}, "agreement": "They agree on its sign, and span 0.07 eV (1% of ωB97M-V's).", "of_which_eV": {"zero-point": -0.01, "spin–orbit": 0.0}}, "the_ion's_relaxation_from_the_neutral's_structure_in_ωB97M-V_eV": 0.0, "the_orbital_that_is_emptied_in_ωB97M-V": {"percent_on": {"Se 4p": 100}, "rms_radius_Å": 1.4, "without_that_electron_it_is_a": "doublet"}}, "attachment": {"notes": ["At the neutral's structure, H2Se⁻ isn't bound in these calculations, so no vertical affinity is given.", "No form of H2Se⁻ was found that holds its electron and lies less than 1 eV above H2Se, in ωB97X-D3(BJ) and without zero-point energy."]}, "breaking": {"a_threshold_is": "The least energy that an electron has to bring, for two parts at rest in their lowest forms. An ion can appear later than that, since no barrier or rate of breaking is calculated, and attachment happens only at the molecule's resonances, which aren't calculated either. A negative threshold means that the step gives out energy. To break a bond into neutrals or an ion pair, an electron usually has to excite the molecule first, which can take several eV more than the energy given. Only the breaks that are listed were calculated, and another, such as one within a ligand or the loss of H2 or HX, may need less.", "breaks": [{"parts": [{"species": "SeH", "name": "selenium monohydride", "spins": {"SeH": "doublet", "SeH⁺": "triplet", "SeH⁻": "singlet"}, "in_ωB97M-V_eV": {"adiabatic ionisation energy": 9.77, "adiabatic electron affinity": 2.07}}, {"species": "H", "name": "hydrogen atom", "spins": {"H": "doublet", "H⁺": "singlet", "H⁻": "singlet"}, "in_ωB97M-V_eV": {"adiabatic ionisation energy": 13.45, "adiabatic electron affinity": 0.76}}], "thresholds": [{"bond dissociation energy at 0 K": "H2Se → SeH + H", "eV": {"ωB97M-V": 3.26, "PBE0-D3(BJ)": 3.23, "r²SCAN-D4": 3.28, "B2GP-PLYP-D3(BJ)": 3.2, "CCSD(T)": 3.3}, "agreement": "They agree on its sign, and span 0.10 eV (3% of ωB97M-V's).", "of_which_eV": {"zero-point": -0.22, "spin–orbit": -0.12}}, {"dissociative ionisation": "e⁻ + H2Se → SeH⁺ + H + 2 e⁻", "eV": {"ωB97M-V": 13.03, "PBE0-D3(BJ)": 13.01, "r²SCAN-D4": 13.09, "B2GP-PLYP-D3(BJ)": 12.92, "CCSD(T)": 13.04}, "agreement": "They agree on its sign, and span 0.17 eV (1% of ωB97M-V's).", "of_which_eV": {"zero-point": -0.23, "spin–orbit": -0.01}, "dissociation_energy_of_H2Se⁺_into_these_in_ωB97M-V_eV": 3.29}, {"dissociative ionisation": "e⁻ + H2Se → SeH + H⁺ + 2 e⁻", "eV": {"ωB97M-V": 16.71, "PBE0-D3(BJ)": 16.87, "r²SCAN-D4": 16.88, "B2GP-PLYP-D3(BJ)": 16.78, "CCSD(T)": 16.9}, "agreement": "They agree on its sign, and span 0.19 eV (1% of ωB97M-V's).", "of_which_eV": {"zero-point": -0.22, "spin–orbit": -0.12}, "dissociation_energy_of_H2Se⁺_into_these_in_ωB97M-V_eV": 6.97}, {"dissociative attachment": "e⁻ + H2Se → SeH⁻ + H", "eV": {"ωB97M-V": 1.18, "PBE0-D3(BJ)": 1.14, "r²SCAN-D4": 1.16, "B2GP-PLYP-D3(BJ)": 1.14, "CCSD(T)": 1.17}, "agreement": "They agree on its sign, and span 0.04 eV (3% of ωB97M-V's).", "of_which_eV": {"zero-point": -0.23, "spin–orbit": 0.0}}, {"dissociative attachment": "e⁻ + H2Se → SeH + H⁻", "eV": {"ωB97M-V": 2.49, "PBE0-D3(BJ)": 2.65, "r²SCAN-D4": 2.6, "B2GP-PLYP-D3(BJ)": 2.69, "CCSD(T)": 2.57}, "agreement": "They agree on its sign, and span 0.20 eV (8% of ωB97M-V's).", "of_which_eV": {"zero-point": -0.22, "spin–orbit": -0.12}}, {"ion pair": "e⁻ + H2Se → SeH⁺ + H⁻ + e⁻", "eV": {"ωB97M-V": 12.27, "PBE0-D3(BJ)": 12.43, "r²SCAN-D4": 12.41, "B2GP-PLYP-D3(BJ)": 12.41, "CCSD(T)": 12.32}, "agreement": "They agree on its sign, and span 0.16 eV (1% of ωB97M-V's).", "of_which_eV": {"zero-point": -0.23, "spin–orbit": -0.01}}]}], "notes": ["In ωB97M-V the lowest dissociative ionisation here is e⁻ + H2Se → SeH⁺ + H + 2 e⁻, at 13.03 eV. It's the lowest in the other methods too.", "In ωB97M-V the lowest dissociative attachment here is e⁻ + H2Se → SeH⁻ + H, at 1.18 eV. It's the lowest in the other methods too."]}, "structures": [{"species": "H2Se", "spin": "singlet", "in_ωB97X-D3(BJ)": {"parts": [{"part": "Se", "count": 1, "Hirshfeld_charge_e": -0.09}, {"part": "H", "count": 2, "distances_Å": {"Se–H": 1.463}, "Hirshfeld_charge_e": 0.04}], "angles_degrees": {"H–Se–H": [92]}, "zero_point_energy_eV": 0.377, "harmonic_wavenumbers_cm⁻¹": "1084 2496 2507", "atoms_Å": "Se 0.000 0.000 0.000; H -1.171 -0.363 -0.798; H -0.623 1.250 0.435"}}, {"species": "H2Se⁺", "spin": "doublet", "⟨S²⟩_in_ωB97M-V": 0.75, "starts_relaxed": {"by the learned potential": 18, "by DFT": 7}, "in_ωB97X-D3(BJ)": {"parts": [{"part": "Se", "count": 1, "Hirshfeld_charge_e": 0.7, "Hirshfeld_spin": 0.96}, {"part": "H", "count": 2, "distances_Å": {"Se–H": 1.479}, "Hirshfeld_charge_e": 0.15, "Hirshfeld_spin": 0.02}], "angles_degrees": {"H–Se–H": [92]}, "zero_point_energy_eV": 0.367, "harmonic_wavenumbers_cm⁻¹": "1066 2424 2428", "atoms_Å": "Se 0.000 0.000 0.000; H -1.183 -0.351 -0.815; H -0.610 1.276 0.433"}}], "run_times": ["ωB97X-D3(BJ) relaxations of a neutral species, with its vibrations, and its single points in four functionals and with spin–orbit coupling, and its ions at that structure, its Hartree–Fock orbitals and its dipole in small fields, in PySCF, 3 runs (1 to 3 atoms): 6 to 47 s each on 4 vCPUs (AMD EPYC).", "CCSD(T) in a quadruple-zeta basis, in PySCF, 8 runs (1 to 3 atoms): 4 to 21 s each on 4 vCPUs (AMD EPYC).", "search over the ions' shapes, conformers and spins, with the learned potential OrbMol-v2 (3 atoms): 11 s on 4 vCPUs (AMD EPYC).", "ωB97X-D3(BJ) relaxations of a cation, with its vibrations, and its single points in four functionals and with spin–orbit coupling, in PySCF, 3 runs (1 to 3 atoms): 4 to 48 s each on 4 vCPUs (AMD EPYC).", "ωB97X-D3(BJ) relaxations of an anion, in PySCF (3 atoms): 66 s on 4 vCPUs (AMD EPYC).", "ωB97X-D3(BJ) relaxations of an anion, with its vibrations, and its single points in four functionals and with spin–orbit coupling, in PySCF, 2 runs (1 to 2 atoms): 4 to 30 s each on 4 vCPUs (AMD EPYC)."]}